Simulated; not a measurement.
{"formula": "ZrO2", "space_group": "Pca2_1", "property": "point defect", "of": {"defect": "interstitial Co"}, "method": {"name": "r²SCAN supercell at one k-point, searched from several starting structures in PBEsol, corrected for its size, and set against HSE06's band edges, with the energies of the states that are stable or nearly so from a larger supercell of 192 atoms", "program": "VASP 6.6.1, with our DFT code for the band edges and the permittivity, and pydefect 0.10.1 for the correction", "known_error": "Twenty-nine levels of Ti to Cu, nearly all in tetrahedral semiconductors, were 0.2 eV from measured ones on average, but both in gaps of over 3.5 eV were 0.8 too high; formation energies were 0.5 eV off for Schottky and Frenkel pairs, nearly all in halides, and a like calculation of neutral oxygen vacancies was 0.8 eV off; those tests had no larger supercell."}, "notes": ["Charges from +4 to −1 were calculated, in a supercell of 96 atoms whose images lie 10.6 Å apart. There, at one mean-value k-point, away from Γ, VASP relaxed 42 defect structures with PBEsol, and then, with r²SCAN, the best at each charge that the defect held. A relaxation stops, often at its first step in the second functional, once it is predicted to gain under 4 meV more in the first or 8 meV in the second, and that gain is counted. One that runs out of steps may have up to 50 meV left. The size correction (after Kumagai and Oba) uses a static permittivity of 22 to 28 by axis.", "The remaining notes are on the crystal's structure and ground state.", "The gap in r²SCAN is typically 20 to 30% too narrow, by our tests."], "values": {"host_band_gap_eV": 5.5, "stable_charges": [4, 3, 2, 1, 0, -1], "further_charges_may_be_stable": true, "transition_levels": [{"charges": "+4/+3", "above_valence_band_eV": 0.54, "below_conduction_band_eV": 4.96}, {"charges": "+3/+2", "above_valence_band_eV": 1.95, "below_conduction_band_eV": 3.55}, {"charges": "+2/+1", "above_valence_band_eV": 2.59, "below_conduction_band_eV": 2.91}, {"charges": "+1/0", "above_valence_band_eV": 3.81, "below_conduction_band_eV": 1.68}, {"charges": "0/-1", "above_valence_band_eV": 4.67, "below_conduction_band_eV": 0.83}], "formation_energy_with_fermi_level_at_valence_band_top_eV": {"+4": -5.2, "+3": -4.66, "+2": -2.71, "+1": -0.13, "0": 3.69, "-1": 8.35}, "formation_energy_with_fermi_level_in_mid_gap_eV": 2.62, "growth_for_these_energies": {"favours_the_defect": "most", "chemical_potentials_from_elements_at_0_K_eV": {"Co": 0.0}, "in_equilibrium_with": ["elemental Co"]}, "unpaired_electrons": {"+4": 1, "+3": 0, "+2": null, "+1": 2, "0": 1, "-1": 0}, "capture_of_a_carrier": {"charge_before": 2, "captures": "electron", "zero_phonon_line_eV": 2.91, "relaxation_energy_eV": 1.13, "mean_phonon_energy_meV": 68, "huang_rhys_factor": 16.7, "classical_barrier_to_nonradiative_capture_eV": 0.69, "emission_peak_if_radiative_eV": 1.77, "emission_width_at_300_K_eV": 0.7}}, "structure": {"cell": {"a": 5.287, "b": 5.073, "c": 5.098}, "sites": [["Zr", "4a", 0.0306, 0.2336, 0], ["O", "4a", 0.1342, 0.4323, 0.3582], ["O", "4a", 0.2294, 0.9637, 0.7512]], "relaxed_in": "r²SCAN", "starting_structure": "a calculated one from the Materials Project"}, "ground_state": {"method": "r²SCAN", "program": "our DFT code", "energy_above_hull_meV_per_atom": 17, "magnetic_order": "none"}, "notes_on_the_results": {"notes": ["Aligned by the mean electrostatic potential, HSE06's valence-band top lies 0.73 eV below r²SCAN's, and its conduction-band bottom 0.38 eV above r²SCAN's, whose gap is 4.39 eV with the supercell's settings. Unless it is said below, a deep level stays put while those edges move, so its depth changes by that edge's shift.", "With r²SCAN, VASP also relaxed the states that are stable or nearly so in a larger supercell, of 192 atoms whose images lie 14.4 Å apart, and corrected them likewise. That changed their energies by +0.41 eV at +4, +0.29 eV at +3, +0.05 eV at +2, 0.00 eV at +1, 0.00 eV at 0 and −0.01 eV at −1. The results include those changes, while the structures, the relaxation that follows a capture and any other state's energy are the first cell's. Counting from the valence-band top, the first cell alone gave (+4/+3) at 0.66 eV; (+3/+2) at 2.18 eV; (+2/+1) at 2.64 eV; (+1/0) at 3.81 eV; (0/−1) at 4.68 eV. A still larger cell might move (+4/+3) and (+3/+2) by up to as much again, either way.", "At a charge of +3, it has 6 O at 1.85 to 1.94 Å, and one O atom has moved 0.8 Å towards it. At a charge of +2, with one unpaired electron and 81% of the atoms' spin on one Co, it has 5 O at 1.86 to 2.05 Å. At a charge of +4, with one unpaired electron and 63% of the atoms' spin on one Co, it has 6 O at 1.82 to 1.94 Å, and one O atom has moved 0.8 Å towards it. At a charge of +1, with two unpaired electrons and 83% of the atoms' spin on one Co, it has 5 O at 1.93 to 2.08 Å. At a charge of 0, with one unpaired electron and 72% of the atoms' spin on one Co, it has 5 O at 1.92 to 2.10 Å.", "At a charge of +2 the defect can capture an electron from the conduction-band bottom, which frees 2.91 eV. The atoms then move, by 2.0 amu^½ Å in mass-weighted distance, and give 1.13 eV to phonons, so the emission peaks at 1.77 eV. Of that relaxation, 0.27 eV is the correction for the cell's size, mostly for the ions' polarisation beyond it. The motion and its forces are only those within the cell. By the forces that set off that motion, the phonons' mean energy is 68 meV, and so the Huang–Rhys factor is 17. That makes the band 0.65 eV wide at half its height in the cold, and 0.70 eV at 300 K. The two states' parabolas cross 0.69 eV up, which is the classical barrier to capture without light. Any error in HSE06's gap passes into these energies. Stiff modes rule the phonons' mean energy, so the Huang–Rhys factor is a lower bound. This isn't the light of a transition within Co's own d or f shells, which wasn't calculated. The electron is taken from its band's edge, though by this method it first traps itself in this crystal, by perhaps 0.28 eV, which would lower the zero-phonon line by as much. In our tests in GaN, this method's emission peaks were 0.15 to 0.9 eV too low.", "At a charge of +3 at least one starting structure didn't settle, or rearranged the whole cell, and is left out. Where Co has a partly filled d or f shell, its levels are less sure, since r²SCAN misplaces such a shell. The spin isn't settled, since in the first supercell, with three unpaired electrons the charge of +2 lies only about 0.13 eV higher than with one.", "With the Fermi level less than 1.55 eV above the valence-band top its energy is below zero, so it would form until it had pushed the Fermi level back.", "The level (+4/+3) lies inside r²SCAN's own valence band, and would leave the gap if it moved with that edge to HSE06's. By this method, the last hole at a charge of +4 is bound hardly more deeply, if at all, than one that traps itself in the perfect crystal, which gains 0.52 eV with its self-interaction avoided. So it may belong or pass to the host, and that charge may not be stable. Its structure at a charge of −1 isn't described here, and may differ by bonds that are broken or made. No charge more positive than +4 was calculated, though it may reach one, so a level may be missing, and the formation energy too high. Only its likeliest places were calculated, so a lower one may have been missed. Only the nearest neighbours are listed, so longer bonds may be left out. HSE06 often makes so wide a gap too narrow, by a few tenths of an eV or, in the widest, by over 2 eV, so levels may lie further from one edge or both than is given, and one just inside the true gap may be missed. The edges' error also passes into the formation energies of charged states, and of those with a shallow or localised carrier.", "The functionals r²SCAN and HSE06 agree that this defect can turn positive (a donor level) or negative (an acceptor level), and that it is stable at a charge of +4, +3, +2, +1, 0 and −1. A level counts here however deep it is, and needn't dope the crystal. Further charges may be stable in r²SCAN. Of the levels that can be compared, (+4/+3) differs most: r²SCAN and HSE06 put it 10% and 1% of the way up their gaps, and differ by 9% of the gap. These results aren't independent: the hybrid starts from r²SCAN's structures and spins and tries no other charge, and r²SCAN takes HSE06's band edges. The defect wasn't calculated in DD-RSH-CAM.", "Across a series of dopants between the atoms in this crystal, r²SCAN and HSE06 agree on the trend of the levels that both give as values. Among 10 dopants, 40 pairs of those levels have the same charges and lie at least 5% of the gap apart in some functional, and both put 40 of these pairs in the same order. That leaves out any level that one of them doesn't settle, on which they may agree less. On whether a dopant can turn positive, negative, both or neither anywhere in the gap, they agree for 10 of the 10 whose stable charges both give. DD-RSH-CAM has too few of those levels to be compared.", "The remaining notes are on the crystal's structure and ground state.", "The crystal lies 17 meV per atom above another structure of this formula, a measured one (COD 2300296) in space group P2_1/c."]}, "run_times": {"this_property": ["Our DFT code, r²SCAN single point (12 atoms, 72 k-points): 4 s on 4 vCPUs (AMD EPYC).", "Our DFT code, HSE06 single point with band energies (12 atoms, 36 k-points, bands at 8 k-points): 55 s on 16 vCPUs (Intel Xeon).", "Our DFT code, r²SCAN single point with band energies (12 atoms, 128 k-points, bands at 4 k-points): 6 s on 4 vCPUs (AMD EPYC).", "Our DFT code, r²SCAN DFPT Γ-point phonons, permittivity and Born charges with their ground state (12 atoms, 72 k-points, further k-points of its own for the field's response): 13 s on 16 vCPUs (AMD EPYC).", "pydefect, finite-size charge corrections, 54 runs: 1 to 4 s each on 4 vCPUs (AMD EPYC), summing to 2.5 min.", "Its runs, timed or not, include those on the perfect crystal, and any on an element, but not those behind its hull of competing phases."]}}